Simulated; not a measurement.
{"formula": "Mg8Sn", "space_group": "I4/mmm", "property": "optical response and colour of a metal", "method": {"name": "r²SCAN", "program": "dft", "known_error": "In our tests on 21 metals, its reflectance near 633 nm missed the measured one by 4 percentage points in the median, but by 19 to 28 in copper, TiN and AuAl₂, and in an earlier test by 38 in VN."}, "notes": ["The spectrum is that of independent particles, without local fields or spin–orbit coupling. The free electrons' damping isn't calculated, but taken as 0.1 eV. The transitions between bands are smeared by 0.1 eV, and their lifetimes, which would smooth peaks and dips, are left out.", "A reflectance is a flat surface's at normal incidence, and the colour is that of its mirror reflection in daylight. They and ε are means over polarisations. The film is free-standing and has that mean ε, and the sunlight is AM1.5G. The sphere is far smaller than the wavelength, and a value for a range is a mean over photon energy.", "The lowest plasmon is taken as the first energy at which ε₁ rises through zero with an ε₂ under 2, or under 5 if that zero is sharp. The strongest peak of energy loss can lie far higher. Over 8 eV ε₁ often grazes zero, so the plasmon can be many eV wide, and another zero could have counted. Its energy hasn't been tested against measurement."], "structure": {"cell": {"a": 9.582, "c": 4.425}, "sites": [["Mg", "8h", 0.3338, 0.3338, 0], ["Mg", "8i", 0.3334, 0, 0], ["Sn", "2a", 0, 0, 0]], "relaxed_in": "r²SCAN", "starting_structure": "a calculated one from the Alexandria database"}, "values": {"unscreened_plasma_energy_of_free_electrons_eV": 6.69, "least_unscreened_plasma_energy_over_polarisations_eV": 6.49, "polarisation_of_plasmon_and_onset": "none, as they are those of the mean ε", "lowest_plasmon_eV": 11.57, "interband_onset_eV": null, "reflectance_percent": {"450 nm": 86, "550 nm": 85, "633 nm": 84, "650 nm": 85}, "permittivity_at_633_nm": {"ε1": -29, "ε2": 16}, "interband_ε2": {"0.5 eV": 118, "0.75 eV": 80, "1 eV": 51, "1.25 eV": 41, "1.5 eV": 32, "2 eV": 15, "3 eV": 4.4, "5 eV": 0.93}, "plasmonic_quality_−ε1/ε2_at_633_nm": 1.9, "colour_CIELAB": {"L*": 94, "a*": 0, "b*": -1, "C*": 1}, "sunlight_absorbed_by_an_opaque_piece_percent": 15, "daylight_through_a_10_nm_film_percent": 19, "width_of_hyperbolic_range_eV": 0.0, "absorption_of_a_small_sphere_in_water_um2_per_um3": {"400 to 700 nm": 6.4, "700 to 1350 nm": 1.8}, "mean_interband_ε2_from_800_to_2500_nm": 59}, "ground_state": {"method": "r²SCAN", "program": "dft", "energy_above_hull_meV_per_atom": 44, "magnetic_order": "none"}, "notes_on_the_results": {"notes": ["The free electrons' plasma energy is 6.69 eV (6.5 across c and 7.1 along c). With the transitions between bands, the lowest plasmon lies at 11.57 eV, where the mean ε₁ rises through zero and ε₂, with the free electrons' part, is 0.08.", "The mean ε₂ of the transitions between bands is already over 1 at 0.3 eV, the lowest energy that is looked at, so no onset is given. A clear window, in which it stays under 1 just above the plasmon, is looked for only where the plasmon lies under 5 eV.", "At 633 nm, depending on the polarisation, it reflects 87% across c and 79% along c, a contrast of 8 points.", "The absorption of a small sphere of it in water has no strong, clear peak between 0.5 and 5 eV, but rises to 252 μm² per μm³ by 5 eV. The sphere's plasmon needs ε₁ near −3.5 and a small ε₂."]}, "run_times": {"this_property": ["r²SCAN single point with independent-particle optics (9 atoms, 320 k-points, 80-point k-mesh for the optics, 108 bands, k·p interpolation between the k-points): 55 s on 4 vCPUs (Intel Xeon)."]}}